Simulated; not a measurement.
{"formula": "Sr(SCN)2", "space_group": "C2/c", "property": "Seebeck coefficient against doping and temperature", "of": {"carriers": "electrons"}, "method": {"name": "Boltzmann equation at a constant relaxation time, on HSE06's bands with spin–orbit coupling, as our own script fitted them to its levels and r²SCAN's", "program": "The DFT code and BoltzTraP2 26.3.1", "known_error": "In our only tests with gaps over 1 eV in r²SCAN, on three oxides and TiCoSb, whose gaps reach 2.2 eV, it fell short of all 14 measured coefficients, typically by a third."}, "notes": ["BoltzTraP2 interpolated the bands from 338 k-points that symmetry leaves distinct, and misses further points near the edges by about 2 meV.", "Each mass is that of one parabolic band with as many electrons and the same conductivity or Seebeck coefficient.", "The values without an axis are for grains of all orientations side by side. In so low a symmetry the axes are the conductivity's principal ones, which are found anew at each doping and temperature.", "While one sign of carrier conducts, the coefficient depends on how the relaxation time changes with energy, and not on its length. The second set of values has scattering in proportion to the density of states, which in doped crystals missed measurements by more, nearly always falling short, and sometimes had the wrong sign.", "Doping only moves the Fermi level in the static crystal's bands, which is crude at 10²¹ per cm³. Phonon drag and polarons are left out, and whether the crystal can be so doped or so heated isn't calculated.", "The remaining notes are on the crystal's structure and ground state.", "The gap in r²SCAN is typically 20 to 30% too narrow, by our tests."], "caution": "Some of these results are doubtful; see the notes after them.", "values": {"net_doping_per_cm3": [1e+18, 1e+19, 1e+20, 1e+21], "seebeck_coefficient_microvolt_per_K": {"300 K": [-709, -511, -314, -122], "600 K": [-763, -565, -366, -167], "900 K": [-790, -592, -394, -193]}, "seebeck_coefficient_with_scattering_by_density_of_states_microvolt_per_K": {"300 K": [-664, -466, -277, -125], "600 K": [-768, -570, -373, -185], "900 K": [-799, -601, -403, -204]}, "seebeck_coefficient_by_axis_microvolt_per_K": {"best conducting": {"300 K": [-700, -501, -304, -109], "600 K": [-752, -554, -355, -156], "900 K": [-780, -581, -382, -183]}, "second": {"300 K": [-742, -544, -349, -158], "600 K": [-795, -596, -397, -192], "900 K": [-814, -616, -417, -214]}, "third": {"300 K": [-706, -507, -308, -113], "600 K": [-750, -552, -354, -155], "900 K": [-782, -584, -385, -187]}}, "conductivity_over_relaxation_time_1e18_per_ohm_m_s": {"300 K": [0.014, 0.14, 1.4, 13], "600 K": [0.012, 0.12, 1.2, 11], "900 K": [0.011, 0.11, 1.1, 11]}, "conductivity_over_relaxation_time_by_axis_1e18_per_ohm_m_s": {"best conducting": {"300 K": [0.029, 0.29, 2.8, 24], "600 K": [0.023, 0.23, 2.2, 20], "900 K": [0.02, 0.2, 1.9, 18]}, "second": {"300 K": [0.0086, 0.086, 0.87, 9.9], "600 K": [0.0099, 0.099, 1.0, 10], "900 K": [0.01, 0.1, 1.0, 10]}, "third": {"300 K": [0.0052, 0.052, 0.51, 4.3], "600 K": [0.0041, 0.041, 0.41, 3.7], "900 K": [0.0035, 0.035, 0.35, 3.3]}}, "fermi_level_above_the_conduction_band_bottom_eV": {"300 K": [-0.15, -0.09, -0.03, 0.05], "600 K": [-0.35, -0.23, -0.11, 0.03], "900 K": [-0.56, -0.38, -0.2, 0.0]}, "conductivity_mass_in_electron_masses": {"300 K": [2.0, 2.0, 2.0, 2.2], "600 K": [2.3, 2.3, 2.3, 2.5], "900 K": [2.5, 2.5, 2.5, 2.7]}, "seebeck_mass_in_electron_masses": {"300 K": [5.3, 5.3, 5.3, 4.6], "600 K": [4.0, 4.0, 4.0, 3.6], "900 K": [3.3, 3.3, 3.3, 3.0]}, "highest_power_factor_over_relaxation_time_1e10_W_per_m_K2_s": {"300 K": 22, "600 K": 32, "900 K": 40}, "doping_at_that_power_factor_per_cm3": {"300 K": 5e+20, "600 K": 8e+20, "900 K": 1e+21}, "seebeck_coefficient_at_that_power_factor_microvolt_per_K": {"300 K": -172, "600 K": -184, "900 K": -193}, "gap_of_these_bands_eV": 5.0}, "structure": {"cell": {"a": 10.012, "b": 6.613, "c": 8.127, "beta": 90.42}, "sites": [["Sr", "4e", 0, 0.095, 0.25], ["C", "8f", 0.1182, 0.3594, 0.8957], ["N", "8f", 0.0592, 0.2187, 0.9467], ["S", "8f", 0.2012, 0.4502, 0.3228]], "relaxed_in": "r²SCAN", "starting_structure": "a measured one from the Crystallography Open Database"}, "ground_state": {"method": "r²SCAN", "program": "dft", "energy_above_hull_meV_per_atom": 144, "magnetic_order": "none"}, "notes_on_the_results": {"notes": ["The bands are r²SCAN's, corrected by a fit to HSE06's own levels at 51 k-points. Near the edges the fit misses a point that is left out of it by about 3 meV, on average.", "The bands have a gap of 5.00 eV, against a gap of 4.24 eV in r²SCAN with spin–orbit coupling.", "Within 0.3 eV of their bottom, the conduction bands have minima at a point near k = (0.01, 0.49, 0) (2 valleys), at a point near k = (0.97, 0, 0.23) (2 valleys, 0.04 eV higher) and at the zone-boundary point k = (1, 0, 0) (one valley, 0.24 eV higher). Here k is in the reciprocal axes of the conventional cell. Valleys with a barrier of under 15 meV between them count as one.", "The highest power factor is sought among the dopings of 10¹⁷ to 10²¹ per cm³ that give the coefficient the carriers' own sign, and leave the Fermi level within 0.5 eV of the gap. At 900 K it is still rising at one of those limits."]}, "run_times": {"this_property": ["r²SCAN+SOC single point with band energies, 6 runs (14 atoms, 45 k-points): from 11 s (bands at 8 k-points) to 46 s (bands at 144 k-points) on 16 vCPUs (AMD EPYC), summing to 2.5 min.", "Gaussian-process model of a hybrid's correction to the bands, 3 runs: 2 to 3 s each on 4 vCPUs (AMD EPYC), summing to 7 s.", "HSE06+SOC single point with band energies, 2 runs (14 atoms, 18 k-points, light settings): 85 s (bands at 19 k-points) and 96 s (bands at 24 k-points) on 16 vCPUs (AMD EPYC).", "BoltzTraP2, band interpolation and Boltzmann transport (14 atoms, 15 bands, 338 irreducible k-points): 5 s on 4 vCPUs (AMD EPYC).", "BoltzTraP2, band interpolation and search for valleys (14 atoms, 15 bands, 338 irreducible k-points): 3 s on 4 vCPUs (AMD EPYC).", "Together these used 89 vCPU-minutes."]}}